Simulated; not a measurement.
{"formula": "Nb6Mo5Ir", "space_group": "Immm", "property": "Mössbauer parameters", "of": {"nucleus": "193Ir"}, "method": {"name": "r²SCAN", "program": "dft", "known_error": "These runs use's own PAW data, which differ from the ground state's."}, "notes": ["Spin–orbit coupling is left out, which can move the gradients at and beside Ir. In our tests it moved some heavy elements' by next to nothing, and Bi's in Bi₂Se₃ by over half."], "structure": {"cell": {"a": 4.54, "b": 6.418, "c": 13.639}, "sites": [["Nb", "4g", 0, 0.247, 0], ["Nb", "8l", 0, 0.2514, 0.3326], ["Mo", "2b", 0, 0.5, 0.5], ["Mo", "4i", 0, 0, 0.1669], ["Mo", "4j", 0.5, 0, 0.3359], ["Ir", "2c", 0.5, 0.5, 0]], "relaxed_in": "r²SCAN", "starting_structure": "a calculated one from the Alexandria database"}, "values": {"sites": {"Ir": {"isomer_shift_mm_per_s": 1.43, "quadrupole_splitting_mm_per_s": 0.4, "Vzz_1e21_V_per_m2": 2.6, "asymmetry": 0.1, "Vzz_axis": "along b"}}}, "ground_state": {"method": "r²SCAN", "program": "dft", "energy_above_hull_meV_per_atom": 0, "magnetic_order": "none"}, "notes_on_the_results": {"notes": ["The parameters are for atoms at rest. Velocities are for the γ ray of 73 keV. The splitting has the sign of eQVzz, for the ground level's tabulated quadrupole moment Q of +751 mb (Stone, IAEA, INDC(NDS)-0833, 2021).", "At Ir, a coarser mesh of k-points changes the quadrupole splitting by 0.06 mm/s.", "By Löwdin's projections in the DFT code, Ir's d orbitals hold 7.82 electrons, and dxy + dx²−y² − (dxz + dyz)/2 − dz² is +0.02, with z along the axis of Vzz. These counts move charge from anions to cations, so they compare only between sites with like neighbours, and to about 0.03 electron. A positive imbalance makes Vzz more positive, but uneven p orbitals, which aren't counted, often outweigh it.", "The isomer shift is against Ir metal, from the density at the nucleus by a straight line that is fitted to the measured shifts of 7 sites. So few sites make the known error itself unsure, and five of them are complex ions, which we calculated in salts of our own choice."]}, "run_times": {"this_property": ["r²SCAN single point with electric field gradients (12 atoms, 960 k-points): 2.8 min on 4 vCPUs (Intel Xeon).", "r²SCAN single point with electric field gradients on a coarser k-mesh as a check (12 atoms, 480 k-points): 2.1 min on 4 vCPUs (Intel Xeon).", "r²SCAN single point (12 atoms, 480 k-points): 14 s on 16 vCPUs (AMD EPYC).", "Together these used 24 vCPU-minutes."]}}